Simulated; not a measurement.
{"formula": "ScV2Al20", "space_group": "Fd-3m", "property": "dilute substitutional solute", "of": {"solute": "Si"}, "method": {"name": "r²SCAN supercell, relaxed in a fixed cell and corrected for its strain", "program": "dft", "known_error": "In pure non-magnetic metals, plain r²SCAN missed 22 measured heats of solution by 0.13 eV on average and up to 0.5, 32 changes of volume by 0.6 Å³ and up to 3.8, with transition metals' the worst, and 18 bindings with a vacancy by 0.07 eV and up to 0.2, and all three heats at saturation were 0.3 to 0.7 eV too high; no compound was checked."}, "notes": ["One atom of Si took the place of one of Al or Sc or V in a supercell of 92 atoms that repeats every 10.1 Å, and the atoms were relaxed in the fixed cell. Each of five unlike sites was calculated.", "An element's sites are numbered in the order in which the structure lists them."], "caution": "Some of these results are doubtful; see the notes after them.", "values": {"replaces": "Al", "site": ["Al", "48f", 0.4862, 0.125, 0.125], "heat_of_solution_from_its_element_eV": 0.48, "chemical_potential_of_the_replaced_atom_for_that_heat_from_its_element_eV": 0.0, "heat_of_solution_at_saturation_eV": 0.5, "change_of_volume_Å3_per_solute_atom": -3.8}, "structure": {"origin_choice": 2, "cell": {"a": 14.323}, "sites": [["Sc", "8a", 0.125, 0.125, 0.125], ["V", "16d", 0.5, 0.5, 0.5], ["Al", "16c", 0, 0, 0], ["Al", "48f", 0.4862, 0.125, 0.125], ["Al", "96g", 0.0594, 0.0594, 0.3244]], "relaxed_in": "r²SCAN", "starting_structure": "a measured one from the Crystallography Open Database"}, "ground_state": {"method": "r²SCAN", "program": "dft", "energy_above_hull_meV_per_atom": 17, "magnetic_order": "none"}, "notes_on_the_results": {"notes": ["Its heat of solution on Al2 is 0.48 eV, counted from Si (space group Fd-3m). That is for the growth of the host that favours the solute most, with a chemical potential, counted from the element at 0 K, of 0.00 eV for Al, in equilibrium with elemental Al. The heat would be 0.58 eV on Al3, 0.90 eV on Al1, 0.98 eV on Sc and 1.88 eV on V, in the growth that favours each. At saturation the heat on Al2 is 0.50 eV, with chemical potentials, counted from the elements at 0 K, of −0.02 eV for Si and 0.00 eV for Al, in equilibrium with elemental Al, solid VAl₃ from the Materials Project and solid VSi₂ from the Materials Project. The higher the heat at saturation, the less dissolves.", "With the Si on Al2, relaxing moves the nearest atoms: 2 V by 0.08 Å inwards; 10 Al by under 0.01 Å. The Si ends 0.05 Å off the site, and as nearest neighbours has 2 V at 2.47 Å and 10 Al at 2.63 to 2.84 Å. By the cell's stress and the host's bulk modulus, each atom of Si would shrink the crystal by 3.8 Å³, or 24% of a mean atom's volume. This state has no moments, and no run started with one on the solute.", "On Al3 the Si would change the volume by −1.8 Å³, and has 10 Al at 2.63 to 3.15 Å, 1 V at 2.69 Å and 1 Sc at 3.39 Å. On Al1 it would change the volume by +0.5 Å³, and has 2 Sc at 2.90 Å and 12 Al at 3.06 Å. On Sc it would change the volume by +9.0 Å³, ends 1.21 Å off the site, and has 7 Al at 2.40 to 2.74 Å. On V it would change the volume by +6.1 Å³, and has 12 Al at 2.53 to 2.80 Å.", "No site between the atoms was calculated. Each cell was relaxed again after the Si had been pushed 0.3 Å off its place, so that no symmetry could hold it. That lowered the cell's energy by 0.47 eV for the lone Si on Sc, and the results above are for that form. A lower form may still have been missed. Zero-point motion and the entropy of vibrations are left out."]}, "run_times": {"this_property": ["Choice of a supercell: 2 s on 16 vCPUs (AMD EPYC).", "r²SCAN single point, 15 runs: from 14 s (46 atoms, 192 k-points) to 3.0 min (92 atoms, 96 k-points) on 16 vCPUs (AMD EPYC), summing to 16 min.", "r²SCAN relaxation in a fixed cell, 16 runs (92 atoms, 18 k-points): from 24 s (4 steps) to 1.7 min (9 steps) on 16 vCPUs (AMD EPYC), summing to 14 min.", "Together these used 8.2 vCPU-hours.", "Its runs, timed or not, include those on the perfect crystal, but not any shared ones behind its elements' energies and its competing phases."]}}